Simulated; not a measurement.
{"formula": "C12H12F6N4Si", "space_group": "P-1", "property": "effective masses", "method": {"name": "r²SCAN+rVV10 without spin–orbit coupling or phonons, as the bare bands' conductivity masses, averaged over each edge's carriers at 300 K", "program": "The DFT code and BoltzTraP2 26.3.1"}, "notes": ["A carrier's mass is the harmonic mean over directions.", "The distance to the next band is the least at one k-point, among the states within 0.1 eV of the edge.", "Coordinates of k are in the reciprocal axes of the conventional cell.", "The remaining notes are on the crystal's structure and ground state.", "In a crystal of molecules, the gap in r²SCAN+rVV10 was typically 35 to 45% narrower than by G₀W₀ in our tests."], "caution": "Some of these results are doubtful; see the notes after them.", "values": {"electron_mass_mₑ": 2.7, "electron_masses_by_direction_mₑ": {"at 13° from a": 1.1, "at 16° from the normal to the ac plane": 5.7, "at 6° from the normal to the ab plane": 14}, "electron_density_of_states_mass_mₑ": 3.3, "effective_density_of_conduction_states_at_300_K_per_cm3": 1.5e+20, "conduction_bottom_at": "zone-boundary point k = (0, 0, 0.5)", "distance_to_the_next_conduction_band_eV": 0.69, "hole_mass_mₑ": 7.7, "hole_masses_by_direction_mₑ": {"at 10° from b": 3.3, "at 13° from the normal to the bc plane": 16, "at 9° from the normal to the ab plane": 36}, "hole_density_of_states_mass_mₑ": 10, "effective_density_of_valence_states_at_300_K_per_cm3": 8.1e+20, "valence_top_at": "zone-boundary point k = (0.5, 0.5, 0)", "distance_to_the_next_valence_band_eV": 0.2}, "structure": {"cell": {"a": 6.392, "b": 6.799, "c": 8.633, "alpha": 86.41, "beta": 71.95, "gamma": 61.34}, "sites": [["Si", "1a", 0, 0, 0], ["C", "2i", 0.0528, 0.608, 0.6027], ["C", "2i", 0.1097, 0.4775, 0.3306], ["C", "2i", 0.1633, 0.5835, 0.4337], ["C", "2i", 0.3191, 0.8554, 0.4375], ["C", "2i", 0.4901, 0.9006, 0.3266], ["C", "2i", 0.5006, 0.611, 0.2166], ["N", "2i", 0.3277, 0.6737, 0.366], ["N", "2i", 0.4008, 0.2529, 0.8077], ["H", "2i", 0.0904, 0.6928, 0.6842], ["H", "2i", 0.1894, 0.4646, 0.1989], ["H", "2i", 0.1921, 0.9353, 0.5581], ["H", "2i", 0.2567, 0.2613, 0.9081], ["H", "2i", 0.4423, 0.5332, 0.8642], ["H", "2i", 0.4575, 0.9715, 0.6716], ["F", "2i", 0.0063, 0.2454, 0.0296], ["F", "2i", 0.0183, 0.0451, 0.8029], ["F", "2i", 0.3175, 0.8535, 0.9431]], "relaxed_in": "r²SCAN+rVV10", "starting_structure": "a measured one from the Crystallography Open Database"}, "ground_state": {"method": "r²SCAN+rVV10", "program": "dft", "energy_above_hull_meV_per_atom": 191, "magnetic_order": "none"}, "notes_on_the_results": {"on_the_method": {"known_error": "We have no test on crystals of molecules or on bands as narrow as its holes', whose masses depend strongly on the functional, and whose real carriers often hop as small polarons."}}, "run_times": {"this_property": ["r²SCAN+rVV10 single point with band energies, 6 runs (35 atoms, 32 k-points): from 7 s (bands at 1 k-point) to 20 s (bands at 320 k-points) on 16 vCPUs (AMD EPYC), summing to 82 s.", "BoltzTraP2, band interpolation and Boltzmann transport (35 atoms, 4 bands, 582 irreducible k-points): 12 s on 4 vCPUs (AMD EPYC).", "Together these used 23 vCPU-minutes."]}}